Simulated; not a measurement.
{"formula": "CsBa2SnS4Cl", "space_group": "P2_1/c", "property": "an insulator's quasiparticle gap, as photoemission measures it", "method": {"name": "G₀W₀, starting from the crystal as relaxed in r²SCAN+rVV10", "program": "dft", "settings": {"start": "r²SCAN"}, "as_run": ["G₀W₀ from r²SCAN, by the DFT code, on the structure that r²SCAN+rVV10 relaxed in the DFT code, with the screening's full dependence on frequency and without spin–orbit coupling or phonons."], "by_quantity": ["band gap, least direct gap: G₀W₀ from r²SCAN"], "in_general": "One step of many-body perturbation theory corrects a starting functional's band edges for screened exchange and correlation. Excitons, phonons and spin–orbit coupling, which usually lower absorption edges, are left out. Started from r²SCAN it averaged 0.1 eV above 24 simple solids' measured gaps, and started from HSE06 0.3, scattering by 0.2. From r²SCAN, shallow filled d levels left gaps too narrow, by 1.4 eV in CuCl and 0.5 in ZnO, probably partly because our basis is incomplete. The DFT code calculates the quasiparticle levels. Our own scripts extrapolate them in plane waves and k-points, interpolate the corrections onto the crystal's denser bands, and for heavy atoms may estimate spin–orbit coupling from its effect in r²SCAN."}, "notes": ["G₀W₀ from r²SCAN, by the DFT code, on the structure that r²SCAN+rVV10 relaxed in the DFT code, with the screening's full dependence on frequency and without spin–orbit coupling or phonons."], "values": {"band_gap_by_G₀W₀_from_r²SCAN_in_eV": 4.51, "least_direct_gap_by_G₀W₀_from_r²SCAN_in_eV": 4.51, "excess_of_the_least_direct_gap_over_the_band_gap_by_G₀W₀_from_r²SCAN_in_eV": 0}, "structure": {"cell": {"a": 9.986, "b": 8.824, "c": 12.534, "beta": 90.74}, "sites": [["Cs", "4e", 0.0214, 0.0844, 0.328], ["Ba", "4e", 0.2473, 0.6032, 0.4769], ["Ba", "4e", 0.4798, 0.0936, 0.3219], ["Sn", "4e", 0.2576, 0.1883, 0.5995], ["S", "4e", 0.06, 0.1746, 0.0582], ["S", "4e", 0.2809, 0.1279, 0.7852], ["S", "4e", 0.2828, 0.5387, 0.9991], ["S", "4e", 0.4466, 0.1585, 0.0619], ["Cl", "4e", 0.2832, 0.6713, 0.7262]], "relaxed_in": "r²SCAN+rVV10", "starting_structure": "a measured one from the Crystallography Open Database"}, "notes_on_the_results": {"notes": ["Band gap by G₀W₀: 4.51 eV, direct, at Γ. Other k-points, in another valley or along a flat band, lie so near an edge in energy that whether the gap is direct is too close to tell. Taken at face value, the valence band is 0.03 eV lower at the zone-boundary point k = (0, 0.5, 0.5) than at Γ, and the conduction band is 0.04 eV higher at the zone-boundary point k = (0, 0.5, 0) than at Γ. In r²SCAN+rVV10 the conduction-band bottom is at a point near k = (0.01, 0.44, 0.07), where G₀W₀'s band is too near its own bottom to tell which is lower. Here k is in the reciprocal axes of the conventional cell.", "In r²SCAN without rVV10, G₀W₀'s two edge states lie 3.17 eV apart. With bare exact exchange in place of r²SCAN's exchange and correlation they would lie 10.1 eV apart, so screening takes back 5.6 eV. The quasiparticles' weights Z are 0.77 at the top and 0.81 at the bottom.", "Convergence: 4 k-points, with the screening and the empty bands cut off at 100 eV, give an unconverged 4.49 eV. Extrapolating the mesh, from 2 and 4 points, changes that by −0.01 eV. Extrapolating the basis, by runs with harder PAW files and cutoffs of up to 260 eV on a coarser mesh, and by a remainder that is fitted to higher cutoffs in small cells, changes it by +0.03 eV. The numerical error is about ±0.06 eV, mostly from the basis.", "Spin–orbit coupling narrows r²SCAN's gap by 0.02 eV, and with its effect on each edge G₀W₀ would give about 4.49 eV."], "on_the_method": {"caveats": ["The numerical error is about ±0.06 eV, mostly from the basis."], "uncertainty_of_the_calculation": {"band gap": "0.06 eV"}}}, "run_times": {"this_calculation": ["G₀W₀@r²SCAN quasiparticle energies with their ground state, 3 runs (36 atoms): from 39 s (1 k-point, 2,656 bands, 100 eV screening cutoff) to 4.5 min (1 k-point, 2,862 bands, 105 eV screening cutoff) on 16 vCPUs (Intel Xeon), summing to 6.3 min.", "G₀W₀@r²SCAN quasiparticle energies with their ground state, 3 runs (36 atoms): from 1.7 min (4 k-points, 2,656 bands, 100 eV screening cutoff) to 11 min (1 k-point, 10,678 bands, 260 eV screening cutoff) on 60 vCPUs (AMD EPYC), summing to 18 min.", "r²SCAN single point, 2 runs (36 atoms): 11 s (12 k-points) and 19 s (36 k-points) on 16 vCPUs (Intel Xeon).", "r²SCAN single point with band energies, 5 runs (36 atoms, 12 k-points): from 18 s (bands at 3 k-points) to 99 s (bands at 55 k-points) on 16 vCPUs (Intel Xeon), summing to 5.3 min.", "r²SCAN+SOC single point with band energies (36 atoms, 12 k-points, with a search for the band edges over many further k-points): 99 s on 16 vCPUs (Intel Xeon).", "r²SCAN+rVV10 single point with band energies (36 atoms, 12 k-points, bands at 3 k-points): 11 s on 16 vCPUs (Intel Xeon).", "Together these used 21 vCPU-hours."]}}